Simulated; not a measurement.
{"formula": "CrRu2Ir", "space_group": "Pnma", "property": "magnetocrystalline anisotropy and orbital moments", "method": {"name": "r²SCAN with spin–orbit coupling, in the projected form, by second variation, summed by tetrahedra, without the spins' canting", "program": "dft", "known_error": "On 20 ferromagnetic metals in our tests, given their measured structures and orders, it had the measured easy direction for 16 and the anisotropy constant within a factor of two for 10, but another order can reverse its sign. r²SCAN has no unique form for spins that can tilt. On 60 random magnets with small cells, in the DFT code but with smearing, older PAW data and coarser k-meshes, the spin–orbit part in its multicollinear form, which we trust less, differed from the projected form's by a median of 21%, and had the other sign for 6."}, "notes": ["With so heavy an element, second variation can be a third off a self-consistent result.", "The anisotropy is for 0 K, and includes the dipolar energy. We haven't tested the orbital moments against measurements.", "An element's sites are numbered as they come in the structure.", "The remaining notes are on the crystal's structure and ground state.", "r²SCAN puts the magnetic metals Cr, Fe and Co too low in energy beside many of their compounds, so one that has been made can seem unstable, most of all where that element is among its competing phases.", "r²SCAN can give a metal moments that are too large, or that the real one lacks, and can choose the wrong order."], "values": {"anisotropy_constant_MJ_per_m3": 0.87, "anisotropy_energy_meV_per_magnetic_atom": 0.29, "easy_axis": "a", "hard_axis": "c", "direction_is_clear_of_the_k_point_error": true, "orbital_moments_μB": {"spins along a": {"Cr": 0.034, "Ru1": 0.024, "Ru2": 0.004, "Ir": -0.003}, "spins along b": {"Cr": 0.033, "Ru1": 0.026, "Ru2": -0.001, "Ir": 0.011}}}, "structure": {"cell": {"a": 4.674, "b": 4.275, "c": 10.778}, "sites": [["Cr", "4c", 0.0823, 0.25, 0.1872], ["Ru", "4c", 0.0849, 0.25, 0.9364], ["Ru", "4c", 0.0822, 0.25, 0.688], ["Ir", "4c", 0.0834, 0.25, 0.4354]], "relaxed_in": "r²SCAN", "starting_structure": "a calculated one from the Alexandria database"}, "ground_state": {"method": "r²SCAN", "program": "dft", "energy_above_hull_meV_per_atom": 99, "magnetic_order": "antiferromagnetic"}, "notes_on_the_results": {"notes": ["In the calculated order, spins are opposed in all of the Cr–Cr pairs at 2.70 Å. The real crystal's pattern can be another.", "Spin–orbit coupling is added to the collinear state by second variation. In r²SCAN the spin moments within atomic spheres are Cr ±2.14, Ru1 ±0.41, Ir ±0.07 μB. The magnetic atoms are taken to be those of Cr.", "The easiest direction is a. Spins along b cost 0.292 meV per magnetic atom more, and along c, the hardest, 1.185. The barrier between the first two is K = 0.87 MJ/m³, to within about 0.10 from the k-points and how they are summed.", "In meV per magnetic atom, the energy along b less that along a is made of +0.248 from spin–orbit coupling in second variation with smearing, +0.064 from removing the smearing and −0.021 from the dipolar fields between the atoms (without a sample's shape). Half the change in each element's spin–orbit energy is Cr +0.017, Ru +0.149, Ir −0.018. That splits what two elements cause together equally between them, and would add up to the first part if second order were exact. Here the shares add up to +0.148, which is far from it, so they are at best a rough guide to which element causes the anisotropy.", "Orbital moments are means over a site's atoms, projected on orthogonalised (Löwdin) atomic orbitals, in second variation, and positive where parallel to the atom's spin.", "The dipolar part is summed over the spin density of the run without spin–orbit coupling. It leaves out each atom's field on itself, taking an atom to be all the points that lie nearest to it. With touching spheres as the atoms, it would be −0.020 meV per magnetic atom, in place of −0.021.", "In its projected form, r²SCAN sees the spin density only along the direction that is being tested, so a tilt of the spins away from that direction has no exchange field. Symmetry lets the spins cant when they lie along some of these directions. The projected form leaves out the energy of that canting, which can exceed the whole anisotropy, and reverse its sign.", "The finest k-mesh has 5,832 points. The directions' energies are summed on it by tetrahedra, which have no smearing but converge more slowly with the k-mesh. The density, the spin and orbital moments and the elements' shares have a Gaussian smearing of 0.1 eV. The PAW data and the cutoff, of 627 eV, are the defaults of the DFT code."]}, "run_times": {"this_property": ["r²SCAN single point (16 atoms, 216 k-points, spin-polarised): 58 s on 8 vCPUs (Intel Xeon).", "NumPy and SciPy, dipolar sum over the spin density: 7 s on 8 vCPUs (Intel Xeon).", "r²SCAN single point with force-theorem magnetic anisotropy, continued from the converged state, 2 runs (16 atoms, 216 k-points, spin-polarised): 13 min (1,728-point k-mesh for the non-self-consistent bands) and 38 min (5,832-point k-mesh for the non-self-consistent bands) on 8 vCPUs (Intel Xeon).", "Together these used 6.9 vCPU-hours."]}}